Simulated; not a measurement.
{"formula": "Y3Al3Si", "space_group": "Imm2", "property": "relaxed structure and formation energy", "method": {"name": "r²SCAN", "program": "dft", "known_error": "On alloys and other crystals with few anions or none in our tests, it missed measured formation enthalpies by 0.05 eV per atom and volumes by 1.5% on average. Its competing phases and elements may have used any of our builds. Put on one zero, their energies agreed within 0.13 meV per atom in nine of ten, but about one magnetic run in fifty ended in another state."}, "notes": ["A learned potential took the relaxation's first steps, and DFT finished it. No distortion of lower symmetry was looked for, except any that an order of spins or orbitals brings, so the crystal may be unstable against one.", "In our tests the cohesive energies of 22 transition metals missed by 0.4 eV per atom on average, and a compound carries its elements' errors in proportion.", "The states at the Fermi level are averaged over about 0.1 eV.", "A label such as Y1 counts that element's sites, in the structure's order.", "The formation energy is relative to hcp Y (ferromagnetic in r²SCAN, unlike the real metal; the moments lower that metal by about 40 meV per Y atom), fcc Al and diamond Si.", "Our list of phases has no other structure of this formula, so none was compared."], "structure": {"cell": {"a": 4.166, "b": 4.207, "c": 18.487}, "sites": [["Y", "2a", 0, 0, 0], ["Y", "2a", 0, 0, 0.3713], ["Y", "2b", 0, 0.5, 0.6807], ["Al", "2a", 0, 0, 0.5429], ["Al", "2a", 0, 0, 0.8258], ["Al", "2b", 0, 0.5, 0.2481], ["Si", "2b", 0, 0.5, 0.1175]], "relaxed_in": "r²SCAN", "before_relaxation": {"source": "a calculated one from the Alexandria database", "space_group": "Imm2", "cell": {"a": 4.178, "b": 4.199, "c": 18.489}, "sites": [["Y", "2a", 0, 0, 0], ["Y", "2a", 0, 0, 0.3709], ["Y", "2b", 0, 0.5, 0.6797], ["Al", "2a", 0, 0, 0.5411], ["Al", "2a", 0, 0, 0.8267], ["Al", "2b", 0, 0.5, 0.248], ["Si", "2b", 0, 0.5, 0.1169]]}}, "values": {"formation_energy_eV_per_atom": -0.583, "energy_above_hull_meV_per_atom": 87, "cohesive_energy_eV_per_atom": 4.56, "band_gap_eV": 0.0, "states_at_fermi_level_per_eV_per_atom": 0.45, "unenhanced_sommerfeld_coefficient_mJ_per_K2_per_mol_of_atoms": 1.07, "density_g_per_cm3": 3.85, "volume_Å3_per_atom": 23.14, "magnetic_order": "antiferromagnetic", "kind_of_order_is_decided_in_this_method": true, "net_moment_μB_per_formula_unit": 0.0, "dimensions_of_bonding": 3, "is_polar": true, "nearest_neighbours_Å": {"Al–Si": 2.42, "Al–Al": 2.53, "Y–Si": 3.02, "Y–Al": 3.06}, "neighbours": {"Y1": "2 Si at 3.02 Å, 5 Al (4 at 3.06 and 1 at 3.22 Å) and 4 Y at 3.80 Å", "Y2": "7 Al (4 at 3.08, 2 at 3.10 and 1 at 3.17 Å) and 4 Y at 3.80 Å", "Y3": "4 Si at 3.18 Å and 8 Al (4 at 3.21, 2 at 3.30 and 2 at 3.41 Å)", "Al1": "2 Si at 2.50 Å (113° apart) and 7 Y (4 at 3.06, 1 at 3.17 and 2 at 3.30 Å)", "Al2": "2 Al at 2.53 Å (111° apart) and 7 Y (4 at 3.08, 1 at 3.22 and 2 at 3.41 Å)", "Al3": "1 Si at 2.42 Å, 2 Al at 2.53 Å and 6 Y (2 at 3.10 and 4 at 3.21 Å)", "Si": "3 Al (1 at 2.42 and 2 at 2.50 Å) and 6 Y (2 at 3.02 and 4 at 3.18 Å)"}, "lowest_mixture_of_other_formulas": [{"formula": "Y2AlSi", "space_group": "Amm2", "share_of_atoms": 0.571, "formation_energy_eV_per_atom": -0.738, "structure_is_by_analogy": true}, {"formula": "YAl2", "space_group": "Fd-3m", "share_of_atoms": 0.429, "formation_energy_eV_per_atom": -0.581, "structure_is_from": "the Materials Project"}], "energy_above_that_mixture_meV_per_atom": 87}, "notes_on_the_results": {"notes": ["The hull is built from a list of measured and predicted phases of these elements, in the same method. Most of those were relaxed by a learned potential and then loosely by DFT, which in a few left the potential's cell as it was. Unlike the crystal, the competing phases and elements weren't searched for opposed orders of spins that no one atom holds, which could lower some of them.", "Each spin is spread over several atoms or lies between them. The spin density's absolute value adds up to 0.88 μB per formula unit, and the moments within atomic spheres, without their signs, to 0.29. The state that counts as parallel spins has a net moment of 0.76 μB per formula unit. DFT often gives a metal weak moments that the real one lacks, so this one's may not be real."]}, "run_times": {"relaxation_and_ground_state": ["The learned potential PET-MAD, first guess at the structure, which DFT may not use (7 atoms): 12 s on 4 vCPUs (AMD EPYC).", "r²SCAN single point, 8 runs: from 8 s (7 atoms, 200 k-points, light settings) to 25 s (14 atoms, 98 k-points, spin-polarised, light settings) on 4 vCPUs, summing to 2.1 min.", "r²SCAN single point, 4 runs (spin-polarised): from 15 s to 19 s (both of those: 14 atoms, 100 k-points, light settings) on 16 vCPUs (AMD EPYC), summing to 71 s.", "r²SCAN relaxation, 2 runs (7 atoms, 243 k-points): 7 s (5 steps) and 15 s (spin-polarised, 6 steps) on 16 vCPUs.", "r²SCAN single point, 14 runs (spin-polarised): from 8 s (7 atoms, 100 k-points, light settings) to 3.5 min (14 atoms, 288 k-points) on 4 vCPUs (Intel Xeon), summing to 19 min.", "r²SCAN single point, 2 runs (14 atoms, 640 k-points, spin-polarised): 4.7 to 5.5 min each on 4 vCPUs (Intel Xeon).", "r²SCAN single point with band energies (14 atoms, 288 k-points, bands at 156 k-points, spin-polarised): 7.4 min on 4 vCPUs (Intel Xeon).", "Together these used 3.0 vCPU-hours."]}}